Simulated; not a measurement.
{"property": "adsorption energy", "adsorbate": "CF4", "adsorbate_name": "carbon tetrafluoride", "adsorbate_formula": "CF4", "surface": "bare CoSi₂(111), ending in a Si–Co–Si trilayer", "series": ["Adsorption of the fluoromethanes on bare CoSi₂(111), ending in a Si–Co–Si trilayer, changing the number of F", "Adsorption of the fluorocarbons on bare CoSi₂(111), ending in a Si–Co–Si trilayer, changing the carbon frame", "Adsorption of CFx on bare CoSi₂(111), ending in a Si–Co–Si trilayer, changing the number of F", "Adsorption of compounds of C on bare CoSi₂(111), ending in a Si–Co–Si trilayer, changing the ligands", "Adsorption of the compounds MF4 on bare CoSi₂(111), ending in a Si–Co–Si trilayer, changing the central atom M", "Adsorption of CF4 on bare silicides and aluminides, changing the compound"], "definition": "The energy of the slab with one adsorbate, less those of the relaxed clean slab and the free adsorbate, so that a negative one means binding. It has no zero-point, thermal or spin–orbit term.", "method": "Plane-wave PAW DFT, with a dipole correction and Gaussian smearing of 0.2 eV, extrapolated to none. r²SCAN+rVV10 relaxed the slabs at a cutoff of 570 eV with a shifted 3×3 mesh. rev-vdW-DF2 and vdW-DF2 each relaxed the lowest structure and its references again, with no search of its own (so a looser form may be lower in it) and with the slab scaled to its own lattice, at 510 eV (570 for vdW-DF2). The free adsorbate is in a box, at Γ with 0.01 eV of smearing. The DFT code's cutoffs are the middle of a smooth edge, and its single points have its search for lower electronic states. The slab's runs have no spin.", "slab": "The slab was cut from the bulk crystal, with 3 Si–Co–Si trilayers. The lowest is held at the bulk's places. Its cell has 54 Si and 27 Co, and one adsorbate on one side, which is 0.91 per nm².", "search": "The learned potential PET-MAD with D3 and another learned potential proposed poses from 208 starts and 48 further moves. DFT took a few steps in 10 trials, and went on to relax 4. The search was for the whole molecule, and didn't look for its reactions, whose products may lie much lower. Starts were put in contact, so a barrier may lie between the gas and a structure here.", "known_errors": "This sort of face wasn't checked against measurements. On others r²SCAN+rVV10 mostly bound small adsorbates too strongly, with mean errors of 23% for atoms, radicals and CO on bare metals, 31% for other molecules there and 41% on bare conducting compounds. Against the RPA on its own structures, on Cu, Ru, Mo and TiN, r²SCAN+rVV10 bound molecules more strongly by 0.42 eV on average (44%, in 38 cases), and atoms and radicals by 0.45 eV (12%, in 17). rev-vdW-DF2 did so by 21% and 13%. In 70 random cases, two searches that were at least as thorough as this one differed by over 0.05 eV in five (by up to 1.2 eV, or about 50%), and in a sixth only one of them found a minimum with the molecule whole. So a lower structure is missed in a few per cent or more. In 25 cases, 1.3 to 2 times the area moved the energy by 0.02 eV on average (1%), and 0.19 at most. On ten metallic faces two more held layers moved CO's and O's energies by 0.06 eV on average (2%), and by 0.13 at most.", "adsorption_energy_eV": {"r²SCAN+rVV10": -0.18, "rev-vdW-DF2": -0.14, "vdW-DF2": -0.17}, "agreement": "The 3 functionals agree on the sign. They span 0.04 eV, or 22% of r²SCAN+rVV10's value.", "in_r²SCAN+rVV10": {"geometry": {"about": "A bond here is a distance within 0.4 Å of the sum of two covalent radii, or 0.3 Å with H.", "binding": "No atom of it is within bonding distance of the surface, and it has no ordinary hydrogen bond.", "pair_that_comes_nearest_to_a_bond_ang": {"adsorbate F to surface Si": 3.67}, "height_of_its_lowest_F_over_the_outermost_Si_ang": 3.16, "its_most_changed_bonds_free_and_adsorbed_ang": {"C–F": [[1.324, 1.323], [1.324, 1.325], [1.324, 1.325], [1.324, 1.325]]}, "largest_move_in_the_slab_but_for_H_ang": {"Co": 0.02}, "shortest_distance_to_its_periodic_images_ang": 9.09}, "parts_of_the_energy_eV": {"straining_the_slab": 0.0, "straining_the_adsorbate": 0.0, "joining_the_two_in_those_shapes": -0.18}, "rVV10's_term_within_the_whole_eV": -0.14, "bader_charges_e": {"net_on_the_adsorbate's_atoms": -0.03}, "dipole_of_the_free_adsorbate_debye": 0.0, "work_function_clean_and_covered_eV": [5.33, 5.29], "vibrations": {"about": "Harmonic and unscaled. The slab is fixed. Modes against the surface are rough, and those under 100 cm⁻¹ aren't listed.", "free_per_cm": [1242, 1238, 1238, 901, 623, 623, 623, 429, 429], "adsorbed_per_cm": [1240, 1225, 1225, 899, 622, 622, 620, 429, 429], "change_of_zero_point_energy_on_adsorption_eV": 0.01}, "structure": {"about": "In Å, from the slab's nearest atom, with z along the outward normal.", "cell_ang": [[11.259, 0.0, 0.0], [-5.629, 9.75, 0.0], [0.0, 0.0, 25.0]], "adsorbate": ["C -0.01 -2.11 3.63", "F 1.07 -1.49 3.18", "F -1.09 -1.50 3.17", "F -0.01 -3.37 3.20", "F -0.02 -2.10 4.95"], "nearest_atoms_of_the_slab": ["Si 0.00 0.00 0.00", "Si -1.88 -3.25 0.00", "Si 1.88 -3.25 0.00", "Co 0.00 -2.17 -0.66", "Si -3.75 0.00 0.01", "Si 3.75 0.00 0.01", "Si 0.00 -6.50 0.01", "Co -1.87 1.08 -0.65", "Co 1.88 1.08 -0.65", "Si -1.87 -1.08 -1.44"]}}, "as_the_other_functionals_relaxed_it": {"rev-vdW-DF2": {"lattice_longer_by_percent": 0.8, "distance_from_its_F_to_Si_ang": 3.76}, "vdW-DF2": {"lattice_longer_by_percent": 3.1, "distance_from_its_F_to_Si_ang": 3.81}}, "orbital_levels_from_the_vacuum_eV": {"about": "An empty level within 1.2 eV of the vacuum is left out.", "r²SCAN+rVV10": {"free_adsorbate": {"highest_filled": -10.92}}}, "runs_below": "They are those on the slab with its adsorbate, and any that ran out of memory. The references' had like inputs, and are left out with their warnings. The first steps were stopped after six on purpose, which the DFT code can call a failure.", "run_times": ["relaxations with a learned potential, and not DFT (86 atoms): 21 s on one shared H100.", "search for poses with the learned potential PET-MAD-S 1.6.0 and D3 (86 atoms): 1,508 s on 16 vCPUs (AMD EPYC).", "r²SCAN+rVV10 first steps from several poses in the DFT code, 3 runs (86 atoms): 428 to 1,390 s each on 8 vCPUs (AMD EPYC).", "r²SCAN+rVV10 relaxation, 4 runs (86 atoms): 114 to 1,088 s each on 8 vCPUs (AMD EPYC, Intel Xeon).", "r²SCAN+rVV10 forces at displaced structures, for vibrations, in the DFT code (86 atoms): 2,421 s on 8 vCPUs (AMD EPYC).", "r²SCAN+rVV10 single point, 3 runs (86 atoms): 265 to 843 s each on 8 vCPUs (AMD EPYC, Intel Xeon).", "rev-vdW-DF2 relaxation (86 atoms): 172 s on 8 vCPUs (AMD EPYC).", "rev-vdW-DF2 single point (86 atoms): 69 s on 8 vCPUs (AMD EPYC).", "vdW-DF2 relaxation (86 atoms): 429 s on 8 vCPUs (AMD EPYC).", "vdW-DF2 single point (86 atoms): 85 s on 8 vCPUs (AMD EPYC)."]}